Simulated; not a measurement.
{"formula": "BaHI3O9", "space_group": "P2_1/c", "property": "point defect", "of": {"defect": "Cl on O's site", "site": ["O", "4e", 0.2329, 0.6277, 0.4874]}, "method": {"name": "r²SCAN supercell at one k-point, searched from several starting structures in PBEsol, corrected for its size, and set against HSE06's band edges", "program": "VASP 6.6.1, with our DFT code for the band edges and the permittivity, and pydefect 0.10.1 for the correction"}, "notes": ["The band edges are HSE06's, by our DFT code, 4.7 eV apart. Aligned by the mean electrostatic potential, HSE06's valence-band top lies 0.58 eV below r²SCAN's, and its conduction-band bottom 0.32 eV above r²SCAN's, whose gap is 3.84 eV with the supercell's settings. These values leave out spin–orbit coupling, which narrows the ground state's gap by 0.11 eV. Unless it is said below, a deep level stays put while those edges move, so its depth changes by that edge's shift.", "The remaining notes are on the crystal's structure and ground state.", "The gap in r²SCAN is typically 20 to 30% too narrow, by our tests.", "With spin–orbit coupling a gap in r²SCAN is usually too narrow, so it needn't be nearer the real one than the gap without."], "caution": "Some of these results are doubtful; see the notes after them.", "values": {"stable_charges": null, "transition_levels": null, "formation_energy_with_fermi_level_at_valence_band_top_eV": null, "formation_energy_with_fermi_level_in_mid_gap_eV": null}, "structure": {"cell": {"a": 7.793, "b": 8.038, "c": 13.849, "beta": 92.76}, "sites": [["Ba", "4e", 0.1513, 0.2041, 0.001], ["H", "4e", 0.2817, 0.6635, 0.6759], ["I", "4e", 0.0299, 0.5095, 0.2318], ["I", "4e", 0.3219, 0.6696, 0.9667], ["I", "4e", 0.4335, 0.2054, 0.2715], ["O", "4e", 0.0071, 0.1889, 0.6701], ["O", "4e", 0.0527, 0.5469, 0.6526], ["O", "4e", 0.1623, 0.1031, 0.3287], ["O", "4e", 0.1804, 0.5526, 0.0415], ["O", "4e", 0.2329, 0.6277, 0.4874], ["O", "4e", 0.3375, 0.7019, 0.7367], ["O", "4e", 0.3378, 0.1005, 0.8045], ["O", "4e", 0.4031, 0.2152, 0.1421], ["O", "4e", 0.485, 0.1758, 0.4524]], "relaxed_in": "r²SCAN", "starting_structure": "a measured one from the Crystallography Open Database"}, "ground_state": {"method": "r²SCAN", "program": "our DFT code", "energy_above_hull_meV_per_atom": 0, "magnetic_order": "none"}, "notes_on_the_results": {"notes": ["Charges from +1 to −3 were calculated, in a supercell of 112 atoms whose images lie 11.2 Å apart. There, at one mean-value k-point, away from Γ, VASP relaxed 19 defect structures with PBEsol, and then, with r²SCAN, the best at each charge that the defect held. A relaxation stops, often at its first step in the second functional, once it is predicted to gain under 4 meV more in the first or 8 meV in the second, and that gain is counted. One that runs out of steps may have up to 50 meV left. The size correction (after Kumagai and Oba) uses a static permittivity of 9.0 to 11.4 by axis. Of three sites it is on the one that is lowest at a charge of +1, by 0.04 and 0.06 eV in PBEsol. Its other charges were started only there, and on another site its levels may differ. Of the nine sites that O has, only three were calculated.", "The defect's levels aren't settled, since at a charge of −3 the whole cell rearranged. Started from the same rearrangement, the perfect supercell gains nothing that matters in PBEsol, so the rearrangement is the defect's own, and reaches too far for this cell.", "The study goes on without counting those runs of the defect, so none of the numbers below is settled. That leaves no calculated state at a charge of −3, though one there may be stable. It may lie far lower, so any formation energy below may be far too high, and any charge beyond those that were calculated is a guess. As the Fermi level rises through the gap, the defect's charge goes from +1 to −1, then −2. (+1/−1) lies 2.57 eV above the valence-band top and 2.16 eV below the conduction-band bottom. It takes more than one electron at once, but there the charge 0 lies 0.01 eV higher, so near that a negative U isn't shown. (−1/−2) lies 4.16 eV above the valence-band top and 0.57 eV below the conduction-band bottom. A missing state could only deepen the donor level.", "At a charge of +1, it has 1 I at 2.45 Å, 1 H at 2.70 Å, 1 O at 2.95 Å and 1 Ba at 3.06 Å, where O had 1 I at 1.80 Å, 1 H at 2.64 Å, 1 Ba at 2.75 Å and 1 O at 2.80 Å, and lies 0.5 Å off the site. At a charge of −1, it has 1 H at 2.07 Å and 1 Ba at 3.00 Å, where O had 1 I at 1.80 Å and 1 Ba at 2.75 Å (of which 1 I is now 3.39 Å away), and lies 2.3 Å off the site, and one O atom has moved 1.2 Å away from the defect's site. At a charge of −2, with one unpaired electron and 70% of the atoms' spin on one I and one O, it has 1 H at 2.05 Å and 1 Ba at 3.00 Å, where O had 1 I at 1.80 Å and 1 Ba at 2.75 Å (of which 1 I is now 3.45 Å away), and lies 2.3 Å off the site, and one O atom has moved 1.3 Å away from the defect's site.", "Formation energy, not settled: 2.53 eV with the Fermi level in mid-gap (0.16 eV at the valence-band top and −0.01 eV at the conduction-band bottom), with chemical potentials, counted from the elements at 0 K, of −1.20 eV for Cl and 0.00 eV for O, in equilibrium with Cl₂ gas at 1000 K and 1 bar, solid H₂O from the Materials Project and solid Ba(IO₃)₂ from the Materials Project. By these energies the crystal can't form from H₂, I₂ and O₂ at 1000 K and 1 bar (−0.71 eV for H, −1.06 eV for I and −1.10 eV for O), so the growth that needs the least of those gases is taken, whether or not it is the best. Where the energy is below zero, the defect would form until it had moved the Fermi level.", "At a charge of −1 the defect can capture a hole from the valence-band top, which frees 2.56 eV. Its luminescence isn't settled, since its levels aren't, so these numbers are only for information. The atoms then move, by 8.2 amu^½ Å in mass-weighted distance, and give 1.09 eV to phonons, so the emission peaks at 1.47 eV. Of that relaxation, 0.26 eV is the correction for the cell's size, mostly for the ions' polarisation beyond it. The motion and its forces are only those within the cell. By the forces that set off that motion, the phonons' mean energy is 41 meV, and so the Huang–Rhys factor is 27. That makes the band 0.50 eV wide at half its height in the cold, and 0.61 eV at 300 K. The two states' parabolas cross 0.49 eV up, which is the classical barrier to capture without light. Any error in HSE06's gap passes into these energies. This capture is at the level (0/−1), 2.56 eV above the valence-band top and 2.18 eV below the conduction-band bottom. That isn't among the levels above, since the state at a charge of 0 misses being stable by 0.01 eV where it comes nearest. In that state, with one unpaired electron and 68% of the atoms' spin on one I and one Cl, it has 1 H at 2.20 Å, 1 I at 2.76 Å and 1 Ba at 2.99 Å, where O had 1 I at 1.80 Å and 1 Ba at 2.75 Å, and lies 1.4 Å off the site.", "At a charge of −3 at least one starting structure didn't settle, or rearranged the whole cell, and is left out.", "These further numbers aren't settled. A state at a charge of −3 isn't counted, since the whole cell rearranged. If it is counted, then by r²SCAN's own states, at +1, 0, −1, −2 and −3, (−1/−3) lies 1.08 eV below the conduction-band bottom.", "At a charge of −1 and −2 it has moved so far that it is really an interstitial beside a vacancy. Only the nearest neighbours are listed, so longer bonds may be left out.", "The remaining notes are on the crystal's structure and ground state.", "The ground state's band edges weren't searched for again with spin–orbit coupling, so its gap with that may be too wide."], "on_the_method": {"known_error": "Twenty donors' levels were 0.15 eV from measured ones on average, but the seven deeper than 0.1 eV were 0.4 off and the worst 1.4; formation energies were 0.5 eV off for Schottky and Frenkel pairs, nearly all in halides, and a like calculation of neutral oxygen vacancies was 0.8 eV off."}}, "run_times": {"this_property": ["Our DFT code, r²SCAN single point (56 atoms, 12 k-points): 9 s on 16 vCPUs (AMD EPYC).", "Our DFT code, HSE06 single point with band energies (56 atoms, 8 k-points, bands at 2 k-points): 4.8 min on 32 vCPUs (AMD EPYC).", "Our DFT code, r²SCAN single point with band energies (56 atoms, 24 k-points, bands at 4 k-points): 20 s on 16 vCPUs (AMD EPYC).", "Our DFT code, r²SCAN DFPT Γ-point phonons, permittivity and Born charges with their ground state (56 atoms, 12 k-points, further k-points of its own for the field's response): 9.4 min on 16 vCPUs (Intel Xeon).", "pydefect, finite-size charge corrections, 20 runs: 2 s each on 4 vCPUs (Intel Xeon), summing to 40 s.", "Its runs, timed or not, include those on the perfect crystal, and any on an element, but not those behind its hull of competing phases."]}}